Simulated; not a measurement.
{"formula": "UAuGa", "space_group": "P6_3/mmc", "property": "Bader charges", "method": {"name": "r²SCAN, with Bader's analysis of the density", "program": "our DFT code", "known_error": "In our tests on over 100 crystals, our DFT code's and VASP's mean charges of an element differed by 0.01 e in the median, and by about 0.3 e at most, in perchlorates, where our DFT code's match a calculation with all the electrons."}, "notes": ["A Bader charge is not an oxidation state: in a salt it's usually smaller, and in an alloy it also counts how the atoms share the space.", "Our own script averages the atoms' charges, and gives any maximum of the density on a bond between two like atoms of a non-metal or metalloid to those atoms.", "Electrons between the atoms, as in an electride, count as an atom's unless the density has a maximum there.", "The values leave out spin–orbit coupling.", "The remaining notes are on the crystal's structure and ground state.", "A partly filled 5f shell has several states in r²SCAN, and a calculation can end in one that is up to 0.1 eV per atom above the lowest, with another gap and another ranking of the magnetic orders. In our tests, r²SCAN's volumes for metals with moments on uranium ran from 4% too small to 7% too large.", "DFT can miss strong correlation in the 5f bands of uranium, so the real states at the Fermi level may be quite different.", "r²SCAN can give a metal moments that are too large, or that the real one lacks, and can choose the wrong order."], "caution": "The crystal's structure or ground state is in some doubt; see the notes after the results.", "values": {"mean_charges_e": {"U": 1.17, "Au": -1.15, "Ga": -0.02}, "mean_basin_volumes_Å3": {"U": 20.3, "Au": 22.9, "Ga": 16.0}}, "structure": {"cell": {"a": 4.799, "c": 5.945}, "sites": [["U", "2a", 0, 0, 0], ["Au", "2c", "1/3", "2/3", 0.25], ["Ga", "2d", "1/3", "2/3", 0.75]], "relaxed_in": "r²SCAN", "starting_structure": "a calculated one from the Materials Project"}, "ground_state": {"method": "r²SCAN", "program": "our DFT code", "energy_above_hull_meV_per_atom": 0, "magnetic_order": "antiferromagnetic"}, "notes_on_the_results": {"notes": ["The remaining notes are on the crystal's structure and ground state.", "The ground state's moments on uranium are the spins alone, without the orbital moments that spin–orbit coupling brings. The real moments on uranium, and their order, may be quite different, and in many such metals they vanish."]}, "run_times": {"this_property": ["Our DFT code, r²SCAN single point with Bader charges (12 atoms, 378 k-points, spin-polarised): 64 s on 16 vCPUs (Intel Xeon)."]}}